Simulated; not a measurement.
{"material": "amorphous Si₀.₈Ti₀.₂O₂ on monolayer MoSe₂", "family": "amorphous insulators on monolayer channels", "design": {"channel": "MoSe2", "host": "Si", "guest": "Ti", "share": 0.2, "nitrogen": 0}, "what": "one periodic stack of amorphous Si₀.₈Ti₀.₂O₂ and monolayer MoSe₂, with two interfaces", "formula": "Mo12Ti9H8O94Se24Si36", "method": "A stack is periodic, with one perfect trigonal prismatic sheet of 12 formula units between the two faces of a film of the insulator. The film was melted and quenched alone by the learned potential PET-MAD, with every mass set to 25 u, and four hydrogens on each face, which extra anions balance (two H₂O in an oxide). Restraints kept it within 21 Å, the anions apart, and each hydrogen on an anion near its face. That potential, with D3's dispersion, laid the sheet on the film and set the stack's height. Then r²SCAN+rVV10 relaxed its atoms for up to about eight steps at Γ, and r²SCAN at one other k-point lined up the sheet and the film's middle by the potentials at their atoms. The insulator's edges are medians over 6 cells of the glass alone, which PET-MAD quenched and r²SCAN relaxed. They are from PBE0 with 1/ε∞ of exact exchange, in one snapshot of PET-MAD's zero-point and 300 K vibrations. The sheet is cut from the 2H crystal, as r²SCAN+rVV10 relaxes that. Its edges are the free sheet's in HSE06, each moved as spin–orbit coupling moves r²SCAN's. The code is our DFT code, but for the crystal, the spin–orbit shifts and the glass's ε∞, which are VASP's.", "check_against_measurements": {"summary": "This method failed its check, against 20 barriers for holes by photoemission on MoS₂ and WS₂ of one or more layers. A change of insulator was 1.31 eV off (root mean square), where 0.5 was allowed and predicting no change gives 1.28. The values were 1.0 eV off, and the worst, one each of TiO₂ and ZnO, 2.5 eV. Three changes of channel on silica were 0.95 eV off, against 0.57. Six conduction edges by internal photoemission were from 0.4 eV too low to 1.4 eV too high. These figures are from before hydrogen was tethered to the anions in the melt. The channel's gap, which the barrier for electrons subtracts, is unchecked, as are the density, the permittivity and the bonds.", "properties": {}}, "caveats": ["The barriers rest on the dipoles of the film's faces, which the potential and the assumed amount of hydrogen set, and the standard errors leave that out. The potential feels no long-range field, and nothing keeps a film unpolarised. So a stack's barriers are for the film's middle, between faces whose own can differ by 2 eV. An insulator that is grown on a sheet may meet it quite differently, and its screening of the sheet's gap isn't included.", "A stack has a gap if r²SCAN gives it over 0.3 eV at its one k-point. The others are averaged in, and the mean is unsound if they are the majority.", "By our own rule, a cell is partly crystallised if its cations' strongest Bragg peak is over half a perfect crystal's. Glassy ones have 0.15 to 0.4 of it, and some lie between.", "The hybrid's gaps of these glasses can miss those of real films by about 2 eV either way. Silica's is 9.9 eV against a measured 8.9 (Afanas'ev and Stesmans, 2000).", "The quick quench leaves defects in some films, such as molecules of water, or silicon with under four anions."], "this_stack": {"electron_barrier_ev": 0.482, "hole_barrier_ev": 5.477, "r2scan_gap_at_one_k_point_ev": 0.266}, "mean_of_all_stacks": {"electron_barrier_ev": 1.26, "hole_barrier_ev": 4.698, "percent_with_a_gap": 81.25}, "partly_crystallised": false, "strongest_bragg_peak_of_the_cations": 0.198, "closest_pair_across_without_hydrogen": {"atoms": "Se–O", "angstrom": 2.9}, "hydrogens_on_no_anion": 0, "oxygens_with_two_or_more_hydrogens": 2, "silicons_with_under_four_anions": 0, "quench_ps": 14.4, "structure_from_learned_potential": {"lattice_angstrom": [[11.46, 0.0, 0.0], [-5.73, 9.924, 0.0], [0.0, 0.0, 27.308]], "sites_fractional": [["Mo", 0.1969, 0.6706, 0.0573], ["Se", 0.8639, 0.3352, 0.9953], ["Se", 0.8621, 0.3366, 0.1168], ["Mo", 0.3636, 0.0046, 0.0573], ["Se", 0.0341, 0.673, 0.9952], ["Se", 0.0289, 0.6699, 0.1169], ["Mo", 0.1963, 0.1705, 0.0564], ["Se", 0.8652, 0.8381, 0.9951], ["Se", 0.8628, 0.8369, 0.1166], ["Mo", 0.3635, 0.5029, 0.0566], ["Se", 0.0298, 0.1707, 0.9959], ["Se", 0.0281, 0.1693, 0.1173], ["Mo", 0.5311, 0.837, 0.057], ["Se", 0.1963, 0.5037, 0.9966], ["Se", 0.1966, 0.5028, 0.1175], ["Mo", 0.5299, 0.3371, 0.0552], ["Se", 0.1972, 0.0039, 0.9963], ["Se", 0.196, 0.0046, 0.1174], ["Mo", 0.6983, 0.671, 0.0552], ["Se", 0.362, 0.3369, 0.9953], ["Se", 0.3644, 0.3365, 0.1166], ["Mo", 0.8633, 0.0036, 0.0563], ["Se", 0.5295, 0.6702, 0.9958], ["Se", 0.5322, 0.6698, 0.1168], ["Mo", 0.6965, 0.1704, 0.0565], ["Se", 0.3644, 0.8367, 0.9979], ["Se", 0.365, 0.8385, 0.118], ["Mo", 0.866, 0.5043, 0.0547], ["Se", 0.5291, 0.1688, 0.9954], ["Se", 0.531, 0.1731, 0.1169], ["Mo", 0.0306, 0.8373, 0.0564], ["Se", 0.6977, 0.5035, 0.9944], ["Se", 0.6998, 0.5044, 0.1138], ["Mo", 0.0291, 0.3362, 0.057], ["Se", 0.6963, 0.0035, 0.9957], ["Se", 0.6977, 0.0044, 0.1166], ["O", 0.6552, 0.8988, 0.6815], ["Si", 0.5139, 0.3215, 0.4038], ["Si", 0.3864, 0.9227, 0.3585], ["O", 0.8437, 0.3794, 0.6272], ["O", 0.7089, 0.6748, 0.5949], ["O", 0.3534, 0.1916, 0.5983], ["O", 0.0345, 0.9584, 0.7469], ["O", 0.5165, 0.2842, 0.2849], ["Si", 0.0829, 0.4929, 0.2845], ["Si", 0.6017, 0.0444, 0.5276], ["O", 0.0011, 0.9031, 0.4495], ["O", 0.2161, 0.061, 0.6767], ["Si", 0.4569, 0.3494, 0.6001], ["O", 0.3178, 0.3231, 0.7865], ["O", 0.1679, 0.6319, 0.7651], ["O", 0.9403, 0.8, 0.5452], ["O", 0.5948, 0.3925, 0.6311], ["Si", 0.2637, 0.8244, 0.8509], ["O", 0.0556, 0.1902, 0.7781], ["O", 0.5691, 0.6059, 0.4886], ["O", 0.3256, 0.6703, 0.6745], ["O", 0.3055, 0.7376, 0.5812], ["O", 0.4589, 0.8345, 0.3455], ["O", 0.4015, 0.418, 0.6417], ["Si", 0.6068, 0.1196, 0.419], ["Si", 0.9541, 0.0858, 0.6304], ["O", 0.6264, 0.5554, 0.2939], ["O", 0.1638, 0.8316, 0.7166], ["Si", 0.0029, 0.8031, 0.4905], ["Si", 0.8296, 0.5101, 0.4962], ["O", 0.7458, 0.8636, 0.4504], ["Si", 0.6918, 0.9009, 0.8021], ["O", 0.9075, 0.6535, 0.4683], ["O", 0.6994, 0.0958, 0.3807], ["O", 0.5172, 0.6374, 0.3598], ["O", 0.1726, 0.4303, 0.3068], ["O", 0.9132, 0.4315, 0.4876], ["Si", 0.586, 0.6596, 0.7449], ["O", 0.9175, 0.1973, 0.611], ["O", 0.3697, 0.3975, 0.2637], ["Si", 0.5204, 0.0235, 0.7923], ["O", 0.0937, 0.6087, 0.4303], ["O", 0.6328, 0.9953, 0.8204], ["O", 0.395, 0.2154, 0.3691], ["O", 0.6066, 0.4712, 0.3821], ["O", 0.5978, 0.5747, 0.8818], ["O", 0.0572, 0.5641, 0.3329], ["Si", 0.2108, 0.0745, 0.6186], ["O", 0.9503, 0.2767, 0.3656], ["Si", 0.9717, 0.6616, 0.8239], ["O", 0.823, 0.9805, 0.7687], ["O", 0.0571, 0.5804, 0.5911], ["O", 0.3736, 0.9043, 0.8092], ["O", 0.6995, 0.1455, 0.6639], ["O", 0.4485, 0.5402, 0.7207], ["O", 0.1657, 0.6162, 0.2465], ["O", 0.3046, 0.913, 0.9007], ["O", 0.6954, 0.1563, 0.5681], ["Si", 0.9709, 0.0573, 0.7452], ["Si", 0.1764, 0.9767, 0.727], ["O", 0.7785, 0.7292, 0.3672], ["O", 0.8385, 0.1644, 0.1968], ["Si", 0.91, 0.2111, 0.2476], ["O", 0.22, 0.4801, 0.608], ["O", 0.9011, 0.6507, 0.6331], ["O", 0.968, 0.0998, 0.6893], ["O", 0.9954, 0.5343, 0.8374], ["O", 0.517, 0.7276, 0.6117], ["Si", 0.5204, 0.4203, 0.2635], ["O", 0.4433, 0.0052, 0.5356], ["O", 0.4786, 0.3164, 0.8538], ["O", 0.6504, 0.1116, 0.4744], ["O", 0.9511, 0.6559, 0.7649], ["O", 0.8458, 0.6638, 0.8499], ["Ti", 0.1291, 0.3692, 0.3753], ["Si", 0.1447, 0.561, 0.8186], ["O", 0.57, 0.0457, 0.206], ["O", 0.6787, 0.6726, 0.6955], ["Ti", 0.2747, 0.883, 0.5505], ["O", 0.0234, 0.5662, 0.6871], ["O", 0.8398, 0.935, 0.6156], ["O", 0.2733, 0.6012, 0.378], ["O", 0.6455, 0.6055, 0.7881], ["O", 0.252, 0.6758, 0.8561], ["O", 0.5371, 0.1688, 0.8041], ["O", 0.1819, 0.2571, 0.3589], ["O", 0.8208, 0.5379, 0.5536], ["Si", 0.5414, 0.4531, 0.4921], ["O", 0.8819, 0.0194, 0.37], ["Ti", 0.4258, 0.2415, 0.7825], ["Ti", 0.5922, 0.776, 0.4825], ["O", 0.6152, 0.2625, 0.4114], ["O", 0.4416, 0.3446, 0.4519], ["Si", 0.8344, 0.1255, 0.3516], ["O", 0.1869, 0.3905, 0.7177], ["Si", 0.5924, 0.9967, 0.6823], ["Si", 0.4373, 0.7085, 0.3792], ["Ti", 0.2984, 0.4978, 0.6711], ["Si", 0.7894, 0.2217, 0.6163], ["O", 0.1071, 0.3883, 0.4427], ["O", 0.813, 0.1176, 0.2933], ["Si", 0.1879, 0.3377, 0.7743], ["Si", 0.0692, 0.4892, 0.4688], ["O", 0.2283, 0.8115, 0.3684], ["O", 0.6732, 0.4378, 0.482], ["O", 0.094, 0.1096, 0.6058], ["Si", 0.3885, 0.1618, 0.3135], ["Ti", 0.5588, 0.4666, 0.684], ["O", 0.0534, 0.2075, 0.2523], ["Si", 0.9486, 0.538, 0.6347], ["O", 0.7279, 0.8221, 0.8447], ["Si", 0.1587, 0.6514, 0.3766], ["O", 0.1676, 0.4342, 0.8136], ["O", 0.295, 0.0755, 0.7643], ["Ti", 0.2034, 0.2693, 0.2889], ["O", 0.5345, 0.0074, 0.7343], ["Ti", 0.6872, 0.7893, 0.6379], ["O", 0.4515, 0.0025, 0.4092], ["O", 0.5779, 0.4444, 0.2078], ["O", 0.1126, 0.7977, 0.8382], ["O", 0.5277, 0.3457, 0.7299], ["Si", 0.636, 0.601, 0.3504], ["Si", 0.7095, 0.6713, 0.8413], ["O", 0.5744, 0.7809, 0.7685], ["Si", 0.0774, 0.6733, 0.7314], ["Si", 0.1843, 0.5708, 0.5735], ["Ti", 0.8664, 0.8808, 0.4054], ["O", 0.4793, 0.4064, 0.5463], ["Si", 0.4099, 0.77, 0.6298], ["O", 0.9507, 0.3699, 0.2604], ["O", 0.198, 0.9397, 0.5936], ["O", 0.6009, 0.9016, 0.5282], ["Si", 0.8436, 0.673, 0.581], ["O", 0.4027, 0.0267, 0.3155], ["O", 0.2502, 0.1352, 0.2884], ["O", 0.1728, 0.5491, 0.5157], ["O", 0.4659, 0.9263, 0.6425], ["O", 0.4713, 0.7547, 0.4362], ["O", 0.1582, 0.8345, 0.5008], ["H", 0.6668, 0.4568, 0.2058], ["H", 0.1905, 0.5949, 0.2156], ["H", 0.6699, 0.0908, 0.2056], ["H", 0.5461, 0.0556, 0.2389], ["H", 0.5872, 0.6149, 0.9116], ["H", 0.3964, 0.9522, 0.9115], ["H", 0.5462, 0.2971, 0.8661], ["H", 0.5011, 0.4067, 0.8653]]}, "structure_after_r2scan": {"lattice_angstrom": [[11.46, 0.0, 0.0], [-5.73, 9.924, 0.0], [0.0, 0.0, 27.308]], "sites_fractional": [["Mo", 0.2152, 0.659, 0.0519], ["Se", 0.8822, 0.3245, 0.9903], ["Se", 0.882, 0.3272, 0.1126], ["Mo", 0.3822, 0.9937, 0.0526], ["Se", 0.0511, 0.6613, 0.9901], ["Se", 0.0484, 0.6585, 0.1123], ["Mo", 0.2144, 0.1595, 0.0519], ["Se", 0.883, 0.8268, 0.9906], ["Se", 0.882, 0.8261, 0.1125], ["Mo", 0.3817, 0.4922, 0.052], ["Se", 0.0483, 0.1594, 0.9909], ["Se", 0.0475, 0.1592, 0.1132], ["Mo", 0.5501, 0.8271, 0.052], ["Se", 0.2149, 0.492, 0.9912], ["Se", 0.2148, 0.4922, 0.113], ["Mo", 0.5484, 0.326, 0.0515], ["Se", 0.2156, 0.9937, 0.9916], ["Se", 0.2146, 0.9931, 0.1132], ["Mo", 0.7165, 0.6598, 0.0513], ["Se", 0.3811, 0.3258, 0.9909], ["Se", 0.3813, 0.3252, 0.1126], ["Mo", 0.8819, 0.993, 0.0517], ["Se", 0.5484, 0.6594, 0.9915], ["Se", 0.5499, 0.6596, 0.1127], ["Mo", 0.7156, 0.1597, 0.052], ["Se", 0.3826, 0.8261, 0.9926], ["Se", 0.3826, 0.826, 0.1131], ["Mo", 0.8842, 0.493, 0.0503], ["Se", 0.5482, 0.1591, 0.9912], ["Se", 0.5496, 0.1611, 0.1131], ["Mo", 0.0491, 0.8262, 0.0517], ["Se", 0.7157, 0.4924, 0.9902], ["Se", 0.7189, 0.493, 0.1108], ["Mo", 0.0478, 0.3254, 0.0519], ["Se", 0.7157, 0.9934, 0.9908], ["Se", 0.716, 0.993, 0.1127], ["O", 0.6542, 0.9037, 0.6818], ["Si", 0.5102, 0.3262, 0.4034], ["Si", 0.3819, 0.9275, 0.358], ["O", 0.8434, 0.3852, 0.6262], ["O", 0.7035, 0.6784, 0.5942], ["O", 0.3509, 0.1953, 0.6007], ["O", 0.0224, 0.9577, 0.7464], ["O", 0.5104, 0.2879, 0.2823], ["Si", 0.0731, 0.4925, 0.2866], ["Si", 0.5959, 0.0473, 0.5284], ["O", 0.0014, 0.9082, 0.4496], ["O", 0.2143, 0.0655, 0.6794], ["Si", 0.4541, 0.3536, 0.6014], ["O", 0.3174, 0.3324, 0.7885], ["O", 0.1602, 0.6306, 0.7659], ["O", 0.9359, 0.8052, 0.5452], ["O", 0.5911, 0.3952, 0.6325], ["Si", 0.2698, 0.8315, 0.849], ["O", 0.0553, 0.1929, 0.7791], ["O", 0.5613, 0.606, 0.4889], ["O", 0.3263, 0.6762, 0.6766], ["O", 0.3044, 0.7422, 0.5833], ["O", 0.4568, 0.8412, 0.3457], ["O", 0.4, 0.4227, 0.6431], ["Si", 0.5996, 0.1224, 0.4194], ["Si", 0.9514, 0.0902, 0.6319], ["O", 0.6236, 0.5575, 0.2942], ["O", 0.1568, 0.8345, 0.7185], ["Si", 0.0005, 0.8076, 0.4909], ["Si", 0.8271, 0.5145, 0.4964], ["O", 0.7441, 0.8629, 0.453], ["Si", 0.6859, 0.9039, 0.8041], ["O", 0.9044, 0.6582, 0.4685], ["O", 0.6933, 0.0951, 0.383], ["O", 0.5166, 0.645, 0.3595], ["O", 0.1652, 0.4319, 0.3086], ["O", 0.9121, 0.4373, 0.4882], ["Si", 0.5859, 0.6639, 0.7463], ["O", 0.915, 0.2003, 0.6104], ["O", 0.3644, 0.4031, 0.267], ["Si", 0.5119, 0.0227, 0.7927], ["O", 0.0978, 0.6188, 0.4329], ["O", 0.6212, 0.9933, 0.8219], ["O", 0.3933, 0.2236, 0.3676], ["O", 0.6025, 0.478, 0.3837], ["O", 0.5923, 0.5732, 0.8815], ["O", 0.0493, 0.5601, 0.3371], ["Si", 0.2088, 0.0789, 0.6214], ["O", 0.9439, 0.2786, 0.3687], ["Si", 0.9722, 0.6701, 0.8275], ["O", 0.8173, 0.9896, 0.771], ["O", 0.0581, 0.5917, 0.5936], ["O", 0.3611, 0.8981, 0.8008], ["O", 0.7005, 0.1516, 0.6638], ["O", 0.4481, 0.5441, 0.7221], ["O", 0.1548, 0.6199, 0.2507], ["O", 0.3513, 0.9402, 0.8909], ["O", 0.6919, 0.1603, 0.5683], ["Si", 0.9641, 0.0614, 0.7466], ["Si", 0.1679, 0.9789, 0.7295], ["O", 0.7762, 0.733, 0.3675], ["O", 0.8269, 0.1599, 0.1991], ["Si", 0.9007, 0.2104, 0.2488], ["O", 0.2167, 0.485, 0.6105], ["O", 0.8957, 0.6559, 0.6333], ["O", 0.9612, 0.1061, 0.6908], ["O", 0.995, 0.5422, 0.8404], ["O", 0.5151, 0.731, 0.613], ["Si", 0.515, 0.4259, 0.2623], ["O", 0.4375, 0.0077, 0.5382], ["O", 0.467, 0.3131, 0.857], ["O", 0.6404, 0.1157, 0.4754], ["O", 0.948, 0.6615, 0.7683], ["O", 0.8463, 0.6737, 0.8525], ["Ti", 0.1239, 0.3714, 0.3763], ["Si", 0.1413, 0.5649, 0.8205], ["O", 0.5578, 0.9951, 0.2049], ["O", 0.6768, 0.6751, 0.6964], ["Ti", 0.2695, 0.885, 0.5532], ["O", 0.0134, 0.5701, 0.6891], ["O", 0.8398, 0.938, 0.6171], ["O", 0.2727, 0.6076, 0.3786], ["O", 0.6472, 0.6116, 0.7891], ["O", 0.254, 0.6817, 0.8558], ["O", 0.5246, 0.166, 0.8055], ["O", 0.1765, 0.2592, 0.3604], ["O", 0.8201, 0.5438, 0.5539], ["Si", 0.5365, 0.4543, 0.4926], ["O", 0.8771, 0.0221, 0.3726], ["Ti", 0.4178, 0.2421, 0.786], ["Ti", 0.5881, 0.7781, 0.4835], ["O", 0.6114, 0.2668, 0.411], ["O", 0.4374, 0.3451, 0.4524], ["Si", 0.8292, 0.128, 0.3536], ["O", 0.1853, 0.3964, 0.7198], ["Si", 0.5934, 0.0037, 0.6829], ["Si", 0.4361, 0.715, 0.3789], ["Ti", 0.2978, 0.503, 0.6736], ["Si", 0.7884, 0.2268, 0.6159], ["O", 0.1077, 0.3955, 0.4442], ["O", 0.8073, 0.1184, 0.2958], ["Si", 0.185, 0.3421, 0.7765], ["Si", 0.0692, 0.4956, 0.4702], ["O", 0.2241, 0.8141, 0.3675], ["O", 0.6701, 0.4416, 0.483], ["O", 0.0933, 0.1158, 0.6087], ["Si", 0.3845, 0.1674, 0.3121], ["Ti", 0.5564, 0.4667, 0.6867], ["O", 0.0459, 0.2097, 0.2544], ["Si", 0.9445, 0.5442, 0.6357], ["O", 0.7228, 0.8249, 0.8458], ["Si", 0.1564, 0.6551, 0.378], ["O", 0.1607, 0.4358, 0.8156], ["O", 0.2806, 0.0784, 0.7684], ["Ti", 0.197, 0.2718, 0.2897], ["O", 0.5411, 0.0202, 0.7348], ["Ti", 0.686, 0.7925, 0.6392], ["O", 0.4441, 0.0064, 0.4092], ["O", 0.5621, 0.4539, 0.2059], ["O", 0.116, 0.8054, 0.8404], ["O", 0.5208, 0.3445, 0.7319], ["Si", 0.633, 0.6053, 0.3501], ["Si", 0.707, 0.6751, 0.8434], ["O", 0.5723, 0.785, 0.7687], ["Si", 0.071, 0.6762, 0.7339], ["Si", 0.1819, 0.5758, 0.5758], ["Ti", 0.8632, 0.8825, 0.4063], ["O", 0.4758, 0.407, 0.5471], ["Si", 0.4096, 0.7752, 0.6315], ["O", 0.9415, 0.3692, 0.2629], ["O", 0.1932, 0.9426, 0.5963], ["O", 0.5961, 0.9053, 0.529], ["Si", 0.8392, 0.678, 0.5809], ["O", 0.3988, 0.0322, 0.3154], ["O", 0.2431, 0.137, 0.2891], ["O", 0.1696, 0.554, 0.5181], ["O", 0.4653, 0.9318, 0.6438], ["O", 0.4724, 0.7619, 0.4361], ["O", 0.1544, 0.836, 0.503], ["H", 0.6537, 0.4806, 0.1977], ["H", 0.1614, 0.6071, 0.2163], ["H", 0.6567, 0.0571, 0.2051], ["H", 0.5253, 0.0202, 0.2331], ["H", 0.5821, 0.6049, 0.9136], ["H", 0.3463, 0.9152, 0.9248], ["H", 0.5196, 0.2812, 0.8742], ["H", 0.4949, 0.4053, 0.8686]]}, "definitions": "The barrier for holes is the channel's valence edge less the insulator's, and that for electrons is the insulator's conduction edge less the channel's. By our own rule, the glass's valence edge passes over one filled level for every 20 anions, which in oxides usually puts it 0.2 to 0.7 eV under the highest, and with nitrogen can put it further. Its conduction edge passes over up to as many empty levels that are spread over fewer than ten atoms.", "run_times": ["r²SCAN and HSE06 on the channel in our DFT code, 2 runs (3 to 12 atoms): 10 to 58 s each on 16 vCPUs (AMD EPYC).", "melt, quench and vibrations of the glass with PET-MAD, 6 runs (120 atoms): 1,881 to 2,859 s each on 4 vCPUs (AMD EPYC).", "r²SCAN relaxation of the glass in our DFT code, 6 runs (120 atoms): 203 to 392 s each on 16 vCPUs (AMD EPYC).", "levels of the glass in our DFT code, once with HSE06 and twice with dielectric-dependent PBE0, 6 runs (120 atoms): 291 to 526 s each on 16 vCPUs (AMD EPYC, Intel Xeon).", "melt and quench of the film with PET-MAD, 16 runs (147 atoms): 1,664 to 4,268 s each on 4 vCPUs (AMD EPYC).", "relaxation of the sheet on the film with PET-MAD and D3, 16 runs (183 atoms): 338 to 1,310 s each on 4 vCPUs (AMD EPYC).", "r²SCAN+rVV10 relaxation of the stack in our DFT code, 16 runs (183 atoms): 90 to 190 s each on 16 vCPUs (AMD EPYC, Intel Xeon)."]}